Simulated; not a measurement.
{"formula": "BaAlSi", "space_group": "P-6m2", "property": "orbital make-up of the electronic states", "method": {"name": "r²SCAN, with Löwdin's projections of the states", "program": "our DFT code", "known_error": "In our tests on 61 crystals, our DFT code and VASP agreed within 0.05 eV on a centre and 1 point on a share nine times in ten, but another choice of orbitals often changes a share by 10 to 60% of itself, and typically moves a centre by 0.1 eV, or by 0.3 for an early metal's d and 0.7 for a metal's p."}, "notes": ["Our DFT code projects the states on free atoms' orbitals, made orthogonal by Löwdin's method, and our own script averages over energy, so counts and shares are approximate.", "A shell's centre is the mean energy of the middle 80% of its filled states, over all its element's atoms, and its marks are the means around their 10% and 90% points. Its count includes its share of the bonds, so a formally empty shell has one too.", "Energies are from the Fermi level, and states are counted down to −17 eV. A shell may have gaps between its marks, so its centre is a mean and needn't be a level. Weight in a distant band can pull a mark far out, and the centre too.", "Densities of states are of both spins, and are converged to about 5%, except beside narrow peaks and in dips. Those at the Fermi level are averaged over about 0.1 eV, so beside a steep edge they take in its tail.", "The rest of the states lies in shells that aren't named, such as most elements' outer s, or in no orbital, as between the atoms. Most metals' empty p shells aren't projected on, so their neighbours' counts and shares take in part of that weight.", "The empty d shell of Ba is projected on for the shares, and not for the counts.", "The d shell of Ba is wide enough to take in part of the neighbours' states, so its weight at the Fermi level can be too high.", "These states are calculated without spin–orbit coupling, which would split Ba 5p."], "values": {"filled_shells": {"Ba 5p": {"electrons_per_atom": 6.0, "centre_eV": -13.75, "lower_mark_eV": -14.0, "upper_mark_eV": -13.2}, "Al 3p": {"electrons_per_atom": 2.6, "centre_eV": -2.99, "lower_mark_eV": -9.0, "upper_mark_eV": -0.3}, "Si 3p": {"electrons_per_atom": 3.5, "centre_eV": -2.66, "lower_mark_eV": -5.7, "upper_mark_eV": -1.3}}, "states_at_the_fermi_level_per_eV_per_atom": 0.46, "mean_states_per_eV_per_atom_in_ranges_from_the_fermi_level": {"−1.5 to 0 eV": 0.32, "−0.3 to 0 eV": 0.52, "0 to 0.3 eV": 0.46, "0 to 1.5 eV": 0.44}, "shares_at_the_fermi_level_percent": {"Ba 5d": 56, "Al 3p": 23, "Si 3p": 12, "the rest": 8}, "states_at_the_fermi_level_per_eV_per_atom_of_its_element": {"Ba 5d": 0.77, "Al 3p": 0.32, "Si 3p": 0.17}}, "structure": {"cell": {"a": 4.308, "c": 5.206}, "sites": [["Ba", "1a", 0, 0, 0], ["Al", "1d", "1/3", "2/3", 0.5], ["Si", "1f", "2/3", "1/3", 0.5]], "relaxed_in": "r²SCAN", "starting_structure": "a calculated one from the Materials Project"}, "ground_state": {"method": "r²SCAN", "program": "our DFT code", "energy_above_hull_meV_per_atom": 0, "magnetic_order": "none"}, "notes_on_the_results": {"notes": ["Within 1.5 eV of the Fermi level the density of states, per eV and atom and averaged over about 0.1 eV, is highest (0.75) at the lower end of that range. Unaveraged, it is under 0.002, as in a gap or a very light band, from about −1.08 to −0.73 eV."]}, "run_times": {"this_property": ["Our DFT code, r²SCAN single point with density of states, 2 runs (3 atoms, 700 k-points, 4,212-point k-mesh for the density of states): 16 s each on 4 vCPUs (AMD EPYC).", "Of these, the runs added for the analysis of the shells (methods run: r²SCAN) used 64 vCPU-seconds.", "Of these, the runs added for the analysis of the Fermi level (methods run: r²SCAN) used 64 vCPU-seconds.", "A calculation may also rest on runs that weren't added for it."]}}